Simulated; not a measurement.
{"formula": "(NH4)2CrF5", "space_group": "Pnma", "property": "relaxed structure and formation energy", "method": {"name": "r²SCAN+U+rVV10 (U = 1 eV on Cr)", "program": "dft", "known_error": "On molecular and organic crystals with hydrogen in our tests, none with a Hubbard U, it put 14 formation energies 0.1 eV per atom below their measured enthalpies, and made volumes 5% too small, on average. Its competing phases and elements may have used any of our builds. Put on one zero, their energies agreed within 0.13 meV per atom in nine of ten, but about one magnetic run in fifty ended in another state."}, "notes": ["A learned potential took the relaxation's first steps, and DFT finished it. No distortion of lower symmetry was looked for, except any that an order of spins or orbitals brings, so the crystal may be unstable against one.", "The hull is built from a list of measured and predicted phases of these elements, in the same method. Most of those were relaxed by a learned potential and then loosely by DFT, which in a few left the potential's cell as it was.", "The energies of the metals with a U, and of O₂, F₂ and Cl₂, each have a shift that is fitted to measured formation enthalpies.", "In our tests on fluorides of Cr and Co, the method favoured the metal's higher valence by about 0.2 eV per metal atom, which bears on the energy above the hull.", "The formation energy leaves out zero-point energy, which matters with so much hydrogen, and in our tests those of compounds rich in N–H bonds lay 0.06 to 0.19 eV per atom below their measured enthalpies.", "A label such as N1 counts that element's sites, in the structure's order.", "The formation energy is relative to N₂ molecules, H₂ molecules, Cr's fitted energy and F₂'s fitted energy.", "Our list of phases has no other structure of this formula, so none was compared.", "In our tests on oxides, the gap in r²SCAN with a U missed measured ones by 0.5 eV on average, and was about as often too wide as too narrow.", "r²SCAN+U+rVV10 can choose the wrong magnetic order, or give one to a crystal that really has none."], "caution": "Some of these results are doubtful; see the notes after them.", "structure": {"cell": {"a": 6.186, "b": 7.345, "c": 11.125}, "sites": [["N", "4c", 0.0035, 0.25, 0.3642], ["N", "4c", 0.0604, 0.25, 0.7013], ["H", "4c", 0.0277, 0.25, 0.2731], ["H", "4c", 0.2023, 0.25, 0.6541], ["H", "4c", 0.3418, 0.25, 0.1183], ["H", "4c", 0.4357, 0.25, 0.8602], ["H", "8d", 0.0472, 0.1345, 0.7536], ["H", "8d", 0.0737, 0.1346, 0.4002], ["Cr", "4a", 0, 0, 0], ["F", "4c", 0.4031, 0.25, 0.5216], ["F", "8d", 0.0933, 0.0421, 0.1601], ["F", "8d", 0.2206, 0.5564, 0.4413]], "relaxed_in": "r²SCAN+U+rVV10 (U = 1 eV on Cr)", "before_relaxation": {"source": "a guess, made by putting other elements into another crystal's structure, and relaxing or resizing it with learned potentials", "space_group": "Pnma", "cell": {"a": 6.416, "b": 7.526, "c": 11.35}, "sites": [["N", "4c", 0.0191, 0.25, 0.3657], ["N", "4c", 0.0489, 0.25, 0.6981], ["H", "4c", 0.0275, 0.25, 0.2751], ["H", "4c", 0.1891, 0.25, 0.6542], ["H", "4c", 0.3664, 0.25, 0.1079], ["H", "4c", 0.4315, 0.25, 0.8641], ["H", "8d", 0.0337, 0.1373, 0.75], ["H", "8d", 0.092, 0.137, 0.3981], ["Cr", "4a", 0, 0, 0], ["F", "4c", 0.4196, 0.25, 0.5192], ["F", "8d", 0.0785, 0.0344, 0.1607], ["F", "8d", 0.2229, 0.5502, 0.4491]]}}, "values": {"formation_energy_eV_per_atom": -1.512, "energy_above_hull_meV_per_atom": 0, "band_gap_eV": 3.2, "gap_is_direct": true, "least_direct_gap_eV": 3.2, "density_g_per_cm3": 2.41, "volume_Å3_per_atom": 7.9, "magnetic_order": "ferromagnetic", "kind_of_order_is_decided_in_this_method": false, "net_moment_μB_per_formula_unit": 3.0, "dimensions_of_bonding": 1, "is_polar": false, "nearest_neighbours_Å": {"N–H": 1.02, "H–F": 1.73, "Cr–F": 1.89}, "neighbours": {"N1 and N2": "4 H at 1.02 to 1.03 Å", "H1 and H3": "1 N at 1.02 Å, facing 2 F at 2.02 to 2.22 Å (N–H···F 130°)", "H2 and H5": "1 N at 1.02 to 1.03 Å, facing 1 F at 1.83 to 1.93 Å (N–H···F 156 to 161°)", "H4": "1 N at 1.03 Å, facing 2 F at 1.94 Å (N–H···F 133°)", "H6": "1 N at 1.03 Å, facing 1 F at 1.73 Å (N–H···F 171°)", "Cr": "6 F (2 at 1.89, 2 at 1.90 and 2 at 1.95 Å) [CrF₆ octahedron, angles 87 to 93°]", "F1": "1 H at 1.93 Å (bonded to another atom) and 2 Cr at 1.95 Å (Cr–F–Cr 141°)", "F2 and F3": "1 H at 1.73 to 1.83 Å (bonded to another atom) and 1 Cr at 1.89 to 1.90 Å"}, "shortest_distances_of_other_pairs_Å": {"Cr–Cr": 3.67}, "lowest_mixture_of_other_formulas": [{"formula": "NH4CrF4", "space_group": "P4_2/mbc", "share_of_atoms": 0.625, "formation_energy_eV_per_atom": -1.826, "structure_is_by_analogy": true}, {"formula": "NH4F", "space_group": "P-43m", "share_of_atoms": 0.375, "formation_energy_eV_per_atom": -0.957, "structure_is_from": "our own calculations"}], "energy_above_that_mixture_meV_per_atom": -11}, "notes_on_the_results": {"notes": ["The lowest orders that were compared lie within 1 meV per magnetic atom of each other, so in this method the crystal would order only below about 10 K, if at all, unless other pairs of spins couple more strongly.", "Through its 6 F, Cr shares corners with 2 Cr (Cr–F–Cr 141°). That count leaves out N.", "The strongest bonds, judged by their lengths, form chains and separate NH₄ groups, and the shortest contact between those is H–F at 1.73 Å. Between atoms other than H it is N–F at 2.75 Å.", "The NH₄F in the mixture lies 11 meV per atom below a measured form, which is in space group P6_3mc (COD 2107259).", "The relaxed crystal is itself among the listed phases, one built by analogy with a form of N₂H₈VF₅.", "The magnetic order is undecided, since the lowest states are too close to rank with confidence.", "Occupations of the d shells' natural orbitals, out of 1 for each spin, with U = 1 eV on Cr: Cr, majority 0.98 × 2, 0.97, 0.26, 0.22 and minority 0.21, 0.18, 0.10, 0.08 × 2.", "The band gap is direct, at the zone-boundary point k = (0.5, 0, 0). Both edges of the gap belong to the majority spin. Here k is in the reciprocal axes of the conventional cell."]}, "run_times": {"relaxation_and_ground_state": ["The learned potential PET-OMat, first guess at the structure, which DFT may not use (64 atoms): 21 s on 4 vCPUs (AMD EPYC).", "r²SCAN+U+rVV10 single point, 18 runs: from 10 s (64 atoms, 16 k-points, spin-polarised, light settings) to 50 s (128 atoms, 12 k-points, spin-polarised, light settings) on 16 vCPUs (Intel Xeon), summing to 6.8 min.", "r²SCAN+U+rVV10 relaxation, 6 runs (spin-polarised): from 37 s (64 atoms, 90 k-points, 2 steps) to 2.2 min (64 atoms, 72 k-points, 4 steps) on 16 vCPUs (Intel Xeon), summing to 6.8 min.", "r²SCAN+U+rVV10 single point with band energies, 2 runs (64 atoms, 72 k-points, spin-polarised): 56 s (bands at 14 k-points) and 1.7 min (bands at 59 k-points) on 16 vCPUs (Intel Xeon).", "Together these used 4.4 vCPU-hours."]}}